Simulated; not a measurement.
{"formula": "Ta4SiC2", "space_group": "Cmcm", "property": "plasma frequency and Fermi velocity", "method": {"name": "r²SCAN", "program": "The DFT code and BoltzTraP2 26.3.1", "known_error": "In our tests on 28 metals, its plasma frequencies missed the measured ones by 13% in the median and were mostly too high, most of all in the magnets Fe and FeSn, at 1.7 and 2.6 times the measured."}, "notes": ["BoltzTraP2 interpolated the bands from 1260 irreducible k-points. The sums over the Fermi surface are at 300 K, without spin–orbit coupling. The plasma frequency is Drude's, unscreened. All electrons are taken to have one mean free path λ, which isn't calculated. Correlations that make electrons heavier are left out."], "values": {"plasma_frequency_eV": 3.03, "rms_fermi_velocity_1e5_m_per_s": 3.94, "resistivity_times_mean_free_path_1e-16_ohm_m2": 22.5, "lowest_plasma_frequency_eV": 2.9, "highest_plasma_frequency_eV": 3.28, "resistivity_times_mean_free_path_along_best_axis_1e-16_ohm_m2": 19.4, "resistivity_times_mean_free_path_along_worst_axis_1e-16_ohm_m2": 25.4}, "structure": {"cell": {"a": 3.283, "b": 10.399, "c": 11.01}, "sites": [["Ta", "4a", 0, 0, 0], ["Ta", "4c", 0, 0.4236, 0.25], ["Ta", "8f", 0, 0.2681, 0.6107], ["Si", "4c", 0, 0.1063, 0.25], ["C", "8f", 0, 0.363, 0.0622]], "relaxed_in": "r²SCAN", "starting_structure": "a calculated one from the Alexandria database"}, "ground_state": {"method": "r²SCAN", "program": "dft", "energy_above_hull_meV_per_atom": 65, "magnetic_order": "none"}, "notes_on_the_results": {"notes": ["The plasma frequency is 3.28 eV along a, 2.91 along c and 2.90 along b, with a root mean square of 3.03. On their own k-mesh, these sums have 0.31 states per eV and atom at the Fermi level.", "The resistivity times λ is 19.4 × 10⁻¹⁶ Ω m² along a, 23.4 along c and 25.4 along b, with a harmonic mean of 22.5."]}, "run_times": {"this_property": ["r²SCAN single point with band energies, 7 runs (14 atoms, 240 k-points): from 10 s (bands at 207 k-points) to 33 s (bands at 1,260 k-points) on 16 vCPUs (AMD EPYC), summing to 2.1 min.", "BoltzTraP2, band interpolation and Boltzmann transport, 4 runs (14 atoms): from 4 s (6 bands, 96 irreducible k-points) to 10 s (7 bands, 1,260 irreducible k-points) on 4 vCPUs (AMD EPYC), summing to 22 s.", "Together these used 35 vCPU-minutes."]}}